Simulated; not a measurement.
{"formula": "Y3Fe2Si3", "space_group": "Cmcm", "property": "orbital make-up of the electronic states", "method": {"name": "r²SCAN, with Löwdin's projections of the states", "program": "our DFT code", "known_error": "In our tests on 61 crystals, our DFT code and VASP agreed within 0.05 eV on a centre and 1 point on a share nine times in ten, but another choice of orbitals often changes a share by 10 to 60% of itself, and typically moves a centre by 0.1 eV, or by 0.3 for an early metal's d and 0.7 for a metal's p."}, "notes": ["Our DFT code projects the states on free atoms' orbitals, made orthogonal by Löwdin's method, and our own script averages over energy, so counts and shares are approximate.", "A shell's centre is the mean energy of the middle 80% of its filled states, over all its element's atoms, and its marks are the means around their 10% and 90% points. Its count includes its share of the bonds, so a formally empty shell has one too.", "Energies are from the Fermi level, and states are counted down to −12 eV, or −17 for Y 4d and Si 3p. A shell may have gaps between its marks, so its centre is a mean and needn't be a level. Weight in a distant band can pull a mark far out, and the centre too.", "Densities of states are of both spins, and are converged to about 5%, except beside narrow peaks and in dips. Those at the Fermi level are averaged over about 0.1 eV, so beside a steep edge they take in its tail.", "The rest of the states lies in shells that aren't named, such as most elements' outer s, or in no orbital, as between the atoms. Most metals' empty p shells aren't projected on, so their neighbours' counts and shares take in part of that weight.", "The d shell of Y is wide enough to take in part of the neighbours' states, so its weight in the filled states and at the Fermi level can be too high.", "The remaining notes are on the crystal's structure and ground state.", "r²SCAN puts the magnetic metals Cr, Fe and Co too low in energy beside many of their compounds, so one that has been made can seem unstable, most of all where that element is among its competing phases.", "r²SCAN can give a metal moments that are too large, or that the real one lacks, and can choose the wrong order."], "structure": {"cell": {"a": 4.136, "b": 10.543, "c": 13.854}, "sites": [["Y", "4c", 0, 0.1342, 0.25], ["Y", "8f", 0, 0.4192, 0.1137], ["Fe", "8f", 0, 0.285, 0.5816], ["Si", "4c", 0, 0.8277, 0.25], ["Si", "8f", 0, 0.1184, 0.0386]], "relaxed_in": "r²SCAN", "starting_structure": "a calculated one from the Materials Project"}, "values": {"filled_shells": {"Y 4d": {"electrons_per_atom": 2.2, "centre_eV": -2.24, "lower_mark_eV": -6.7, "upper_mark_eV": -0.4}, "Fe 3d": {"electrons_per_atom": 6.8, "centre_eV": -2.4, "lower_mark_eV": -3.9, "upper_mark_eV": -0.5}, "Si 3p": {"electrons_per_atom": 3.2, "centre_eV": -2.73, "lower_mark_eV": -4.9, "upper_mark_eV": -1.0}}, "states_at_the_fermi_level_per_eV_per_atom": 0.38, "mean_states_per_eV_per_atom_in_ranges_from_the_fermi_level": {"−1.5 to 0 eV": 0.77, "−0.3 to 0 eV": 0.67, "0 to 0.3 eV": 0.39, "0 to 1.5 eV": 0.63}, "shares_at_the_fermi_level_percent": {"Fe 3d": 50, "Y 4d": 34, "Si 3p": 8, "the rest": 9}, "states_at_the_fermi_level_per_eV_per_atom_of_its_element": {"Y 4d": 0.35, "Fe 3d": 0.76, "Si 3p": 0.079}}, "ground_state": {"method": "r²SCAN", "program": "our DFT code", "energy_above_hull_meV_per_atom": 39, "magnetic_order": "antiferromagnetic"}, "notes_on_the_results": {"notes": ["Within 1.5 eV of the Fermi level the density of states, per eV and atom and averaged over about 0.1 eV, is highest (0.95) at −1.35 eV. Within 1.5 eV of the Fermi level it is lowest (0.36) at +0.10 eV."]}, "run_times": {"this_property": ["Our DFT code, r²SCAN single point with density of states (16 atoms, 243 k-points, 1,445-point k-mesh for the density of states, spin-polarised): 2.7 min on 16 vCPUs (AMD EPYC)."]}}